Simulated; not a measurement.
{"formula": "LaAgIn3", "space_group": "C2/m", "property": "Bader charges", "method": {"name": "r²SCAN, with Bader's analysis of the density", "program": "our DFT code", "known_error": "In our tests on over 100 crystals, our DFT code's and VASP's mean charges of an element differed by 0.01 e in the median, and by about 0.3 e at most, in perchlorates, where our DFT code's match a calculation with all the electrons."}, "notes": ["Sites are numbered by element in the order of the structure's list, and are given only where an element's atoms differ by 0.05 e or more.", "A Bader charge is not an oxidation state: in a salt it's usually smaller, and in an alloy it also counts how the atoms share the space.", "Our own script averages the atoms' charges, and gives any maximum of the density on a bond between two like atoms of a non-metal or metalloid to those atoms.", "Electrons between the atoms, as in an electride, count as an atom's unless the density has a maximum there."], "structure": {"cell": {"a": 14.843, "b": 4.877, "c": 7.319, "beta": 104.26}, "sites": [["La", "4i", 0.1284, 0, 0.4614], ["Ag", "4i", 0.4816, 0, 0.3025], ["In", "4i", 0.0807, 0, 0.9111], ["In", "4i", 0.2851, 0, 0.204], ["In", "4i", 0.3442, 0, 0.8264]], "relaxed_in": "r²SCAN", "starting_structure": "a calculated one from the Alexandria database"}, "values": {"mean_charges_e": {"La": 1.38, "Ag": -0.58, "In": -0.27}, "charges_of_unlike_sites_e": {"In1": -0.15, "In2": -0.3, "In3": -0.35}, "mean_basin_volumes_Å3": {"La": 24.8, "Ag": 23.7, "In": 26.6}}, "ground_state": {"method": "r²SCAN", "program": "our DFT code", "energy_above_hull_meV_per_atom": 85, "magnetic_order": "none"}, "run_times": {"this_property": ["Our DFT code, r²SCAN single point with Bader charges (10 atoms, 360 k-points): 18 s on 16 vCPUs (Intel Xeon)."]}}